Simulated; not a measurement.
{"formula": "Bi2Ga4O9", "space_group": "Pbam", "property": "pair of antisites", "of": {"defect": "Bi and Ga on each other's sites", "charge": 0}, "method": {"name": "r²SCAN supercell, relaxed in a fixed cell", "program": "dft", "known_error": "It wasn't checked against measurement; in our tests larger cells changed it by up to 0.52 eV, and may change it by more where the two atoms aren't neighbours or leave their sites."}, "notes": ["Two nearby atoms of unlike elements, from among Bi and Ga, were exchanged in a supercell of 120 atoms that repeats every 11.8 Å, and all atoms were relaxed in the fixed cell.", "Only the neutral defect was calculated, though in a crystal with a gap a charged one may cost less.", "An element's sites are numbered in the order in which the structure lists them.", "The values leave out spin–orbit coupling.", "The remaining notes are on the crystal's structure and ground state.", "With spin–orbit coupling a gap in r²SCAN is usually too narrow, so it needn't be nearer the real one than the gap without."], "caution": "The crystal's structure or ground state is in some doubt; see the notes after the results.", "structure": {"cell": {"a": 7.965, "b": 8.311, "c": 5.906}, "sites": [["Bi", "4g", 0.1748, 0.3297, 0], ["Ga", "4e", 0, 0, 0.2582], ["Ga", "4h", 0.1492, 0.6632, 0.5], ["O", "2d", 0, 0.5, 0.5], ["O", "4g", 0.1473, 0.0685, 0], ["O", "4h", 0.1321, 0.0927, 0.5], ["O", "8i", 0.1301, 0.7929, 0.2433]], "relaxed_in": "r²SCAN", "starting_structure": "a calculated one from the Materials Project"}, "values": {"energy_to_exchange_two_nearby_atoms_eV": 2.18}, "ground_state": {"method": "r²SCAN", "program": "dft", "energy_above_hull_meV_per_atom": 0, "magnetic_order": "none"}, "notes_on_the_results": {"notes": ["The cheapest pair is Bi–Ga2 (3.92 Å), whose exchange takes 2.18 eV.", "The mean distance to the atoms that were nearest to each site goes from 2.15 to 1.84 Å with Ga on Bi's site (3 O) and from 1.84 to 2.17 Å with Bi on Ga2's site (4 O, which end at 2.10 to 2.27 Å). The distances that shorten by 0.4 Å or more, to under 3.6 Å, are 1 Ga–O from 2.44 to 2.00 Å, 1 Bi–O from 3.56 to 2.43 Å, 1 Bi–Ga from 4.20 to 3.51 Å, 3 Bi–O from 3.56 to 3.06 Å, 1 Bi–O from 3.56 to 3.14 Å, 1 Ga–O from 3.86 to 3.23 Å and 5 more, which may include new bonds. In all, 1 Ga and 1 O move by 0.8 to 1.3 Å.", "The crystal's gap in r²SCAN is 3.43 eV, and the swap leaves 2.0 electrons in it, about 0.6 eV above the valence band.", "A learned potential (PET-OMat) finds the crystal itself ready to distort, which may be its own error, so DFT started from the undistorted crystal. Other minima weren't looked for, and one may be lower. Also relaxed: Bi–Ga2 (4.06 Å), 0.27 eV higher; Bi–Ga2 (3.55 Å), 0.47 eV higher; Bi–Ga1 (3.32 Å), 0.95 eV higher; Bi–Ga1 (3.43 Å), 1.17 eV higher.", "The remaining notes are on the crystal's structure and ground state.", "The crystal's relaxation began in space group Pnma with 60 atoms in the primitive cell, and ended within 0.03 Å of the higher symmetry of space group Pbam.", "The ground state's band edges weren't searched for again with spin–orbit coupling, so its gap with that may be too wide.", "Without spin–orbit coupling, a wide gap in r²SCAN of an oxide of Bi is typically within about 10% of the measured edge of absorption."]}, "run_times": {"this_property": ["The learned potential PET-OMat, relaxations of a supercell with an antisite pair (120 atoms, 5 defect positions): 51 s on 16 vCPUs (Intel Xeon).", "r²SCAN relaxation in a fixed cell, 6 runs (120 atoms, 4 k-points): from 80 s (9 steps) to 3.1 min (18 steps) on 16 vCPUs (AMD EPYC), summing to 14 min.", "r²SCAN single point, 12 runs (120 atoms): from 50 s (4 k-points, spin-polarised) to 1.7 min (16 k-points) on 16 vCPUs, summing to 14 min.", "r²SCAN single point (30 atoms, 64 k-points): 37 s on 4 vCPUs (AMD EPYC).", "Together these used 7.6 vCPU-hours.", "Its runs, timed or not, include those on the perfect crystal."]}}